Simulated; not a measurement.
{"formula": "BaGeSi3O9", "space_group": "P-6c2", "property": "point defect", "of": {"defect": "Ba vacancy"}, "method": {"name": "r²SCAN supercell at one k-point, searched from several starting structures in PBEsol, corrected for its size, and set against HSE06's band edges", "program": "VASP 6.6.1, with our DFT code for the band edges and the permittivity, and pydefect 0.10.1 for the correction", "known_error": "This sort of defect wasn't checked systematically, but donors' levels deeper than 0.1 eV were 0.4 eV from measured ones on average, and anion vacancies' 0.6 eV, and localised holes were up to 0.8 eV too deep; formation energies were 0.5 eV off for Schottky and Frenkel pairs, nearly all in halides, and a like calculation of neutral oxygen vacancies was 0.8 eV off."}, "notes": ["Charges from +2 to −2 were calculated, in a supercell of 84 atoms whose images lie 9.6 Å apart. There, at one mean-value k-point, away from Γ, VASP relaxed eight defect structures with PBEsol, and then, with r²SCAN, the best at each charge that the defect held. A relaxation stops, often at its first step in the second functional, once it is predicted to gain under 4 meV more in the first or 8 meV in the second, and that gain is counted. One that runs out of steps may have up to 50 meV left. The size correction (after Kumagai and Oba) uses a static permittivity of 7.6 to 8.5 by axis.", "At a charge of 0 or above, the vacancy's holes can bond the anions around it in many ways. So further starting structures brought those anions together, or moved one towards the empty site. The most promising new structures, if any, were also relaxed in r²SCAN, and count where it finds them clearly lower. A still lower one isn't ruled out.", "The remaining notes are on the crystal's structure and ground state.", "The gap in r²SCAN is typically 20 to 30% too narrow, by our tests."], "caution": "Some of these results are doubtful; see the notes after them.", "structure": {"cell": {"a": 6.599, "c": 9.572}, "sites": [["Ba", "2a", 0, 0, 0], ["Ge", "2c", "1/3", "2/3", 0], ["Si", "6k", 0.4529, 0.039, 0.25], ["O", "6k", 0.4075, 0.2635, 0.25], ["O", "12l", 0.1013, 0.4281, 0.1097]], "relaxed_in": "r²SCAN", "starting_structure": "a calculated one from the Materials Cloud three-dimensional crystals database, as copied in the data set Massive Atomic Diversity"}, "values": {"host_band_gap_eV": 6.0, "stable_charges": [0, -1, -2], "further_charges_may_be_stable": true, "transition_levels": [{"charges": "0/-1", "above_valence_band_eV": null, "below_conduction_band_eV": null}, {"charges": "-1/-2", "above_valence_band_eV": 1.9, "below_conduction_band_eV": 4.09, "kind": "hole localised at the defect"}], "formation_energy_with_fermi_level_at_valence_band_top_eV": {"0": null, "-1": 5.79, "-2": 7.69}, "formation_energy_with_fermi_level_in_mid_gap_eV": 1.7, "growth_for_these_energies": {"favours_the_defect": "most", "chemical_potentials_from_elements_at_0_K_eV": {"Ba": -6.48}, "in_equilibrium_with": ["O₂ gas at 1000 K and 1 bar", "solid SiO₂ from the Materials Project", "solid BaGe₄O₉ from the Materials Project"]}, "opposite_growth": {"chemical_potentials_from_elements_at_0_K_eV": {"Ba": -4.21}, "in_equilibrium_with": ["elemental Ge", "solid BaSiO₃ from the Materials Project"], "adds_to_formation_energy_eV": 2.27}, "unpaired_electrons": {"-1": 1, "-2": 0}, "capture_of_a_carrier": {"charge_before": -1, "captures": "electron", "zero_phonon_line_eV": 4.09, "relaxation_energy_eV": 1.43, "mean_phonon_energy_meV": 81, "huang_rhys_factor": 17.6, "classical_barrier_to_nonradiative_capture_eV": 1.24, "emission_peak_if_radiative_eV": 2.66, "emission_width_at_300_K_eV": 0.84}}, "ground_state": {"method": "r²SCAN", "program": "our DFT code", "energy_above_hull_meV_per_atom": 0, "magnetic_order": "none"}, "notes_on_the_results": {"notes": ["Aligned by the mean electrostatic potential, HSE06's valence-band top lies 0.86 eV below r²SCAN's, and its conduction-band bottom 0.33 eV above r²SCAN's, whose gap is 4.80 eV with the supercell's settings. Unless it is said below, a deep level stays put while those edges move, so its depth changes by that edge's shift.", "The level (0/−1) isn't given: a further hole may well be held like the one before it, but this method can't show how deeply. At the level (−1/−2) the hole is localised on a single O (one with 1 Ge and 1 Si neighbours). Its energy is taken from the orbital that it empties, in the distorted cell with that orbital filled, since r²SCAN would spread it out, and moves with the valence-band top from r²SCAN to HSE06. It isn't known whether the defect can turn positive.", "At a charge of −2, its 12 nearest O (at first 2.76 to 3.36 Å away) move about 0.05 Å outwards. At a charge of −1 the defect has the localised hole. 77% of its orbital is on one O, with 9% on another O nearby. The first O's bond to Si, of 1.58 Å, lengthens by 0.09 Å, and its bond to Ge, of 1.83 Å, lengthens by 0.17 Å.", "At a charge of −1 the defect can capture an electron from the conduction-band bottom, which frees 4.09 eV. The atoms then move, by 2.2 amu^½ Å in mass-weighted distance, and give 1.43 eV to phonons, so the emission peaks at 2.66 eV. Of that relaxation, 0.43 eV is the correction for the cell's size, mostly for the ions' polarisation beyond it. The motion and its forces are only those within the cell. By the forces that set off that motion, the phonons' mean energy is 81 meV, and so the Huang–Rhys factor is 18. That makes the band 0.80 eV wide at half its height in the cold, and 0.84 eV at 300 K. The two states' parabolas cross 1.2 eV up, which is the classical barrier to capture without light. Any error in HSE06's gap passes into these energies. Stiff modes rule the phonons' mean energy, so the Huang–Rhys factor is a lower bound. The electron is taken from its band's edge, though by this method it first traps itself in this crystal, by perhaps 0.18 eV, which would lower the zero-phonon line by as much. In our tests in GaN, this method's emission peaks were 0.15 to 0.9 eV too low.", "By this method a hole also traps itself in the perfect crystal, by 0.69 eV, so no more than the rest of its depth binds it to the defect.", "These numbers aren't settled, and are only for information. With the Fermi level at the valence-band top, the formation energy came out at 5.54 eV or less at a charge of 0. A bound isn't a run's energy, but that of the next charge with a weakly bound carrier added.", "O₂ is taken as no richer than at 1000 K and 1 bar, and all else is at 0 K. With the Fermi level less than 2.15 eV below the conduction-band bottom its energy is below zero, so it would form until it had pushed the Fermi level back.", "HSE06 often makes so wide a gap too narrow, by a few tenths of an eV or, in the widest, by over 2 eV, so levels may lie further from one edge or both than is given, and one just inside the true gap may be missed. The edges' error also passes into the formation energies of charged states, and of those with a shallow or localised carrier."]}, "run_times": {"this_property": ["Our DFT code, r²SCAN single point (28 atoms, 48 k-points): 13 s on 4 vCPUs (AMD EPYC).", "Our DFT code, HSE06 single point with band energies (28 atoms, 18 k-points, bands at 1 k-point): 77 s on 16 vCPUs (AMD EPYC).", "Our DFT code, r²SCAN single point with band energies (28 atoms, 75 k-points, bands at 4 k-points): 19 s on 4 vCPUs (AMD EPYC).", "Our DFT code, r²SCAN DFPT Γ-point phonons, permittivity and Born charges with their ground state (28 atoms, 48 k-points, further k-points of its own for the field's response): 85 s on 16 vCPUs (AMD EPYC).", "pydefect, finite-size charge corrections, 11 runs: 2 to 3 s each on 4 vCPUs (AMD EPYC), summing to 25 s.", "Its runs, timed or not, include those on the perfect crystal, and any on an element, but not those behind its hull of competing phases."]}}